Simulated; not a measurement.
{"formula": "Pb2TiO4", "space_group": "Pnma", "property": "effective masses", "method": {"name": "r²SCAN without spin–orbit coupling or phonons, as the bare bands' conductivity masses, averaged over each edge's carriers at 300 K", "program": "The DFT code and BoltzTraP2 26.3.1", "known_error": "Without spin–orbit coupling, masses in compounds of Tl, Pb, Bi, Po or At can be far off, and in our tests on two lead chalcogenides were about four times the measured ones or more."}, "notes": ["A carrier's mass is the harmonic mean over directions.", "The distance to the next band is the least at one k-point, among the states within 0.1 eV of the edge.", "Spin–orbit coupling on its heavy atoms can change the masses markedly.", "Coordinates of k are in the reciprocal axes of the conventional cell.", "The remaining notes are on the crystal's structure and ground state.", "The gap in r²SCAN is typically 20 to 30% too narrow, by our tests.", "With spin–orbit coupling a gap in r²SCAN is usually too narrow, so it needn't be nearer the real one than the gap without."], "caution": "The crystal's structure or ground state is in some doubt; see the notes after the results.", "values": {"electron_mass_mₑ": 0.89, "electron_masses_by_direction_mₑ": {"along a": 0.69, "along c": 0.85, "along b": 1.3}, "electron_density_of_states_mass_mₑ": 1.5, "effective_density_of_conduction_states_at_300_K_per_cm3": 4.4e+19, "conduction_bottom_at": "zone-boundary point k = (0.5, 0, 0.5)", "distance_to_the_next_conduction_band_eV": 0.0, "hole_mass_mₑ": 1.7, "hole_masses_by_direction_mₑ": {"along b": 1.4, "along c": 1.6, "along a": 2.8}, "hole_density_of_states_mass_mₑ": 2.8, "effective_density_of_valence_states_at_300_K_per_cm3": 1.2e+20, "valence_top_at": "near k = (0, 0.33, 0)", "distance_to_the_next_valence_band_eV": 0.0}, "structure": {"cell": {"a": 11.866, "b": 7.437, "c": 5.643}, "sites": [["Pb", "4a", 0, 0, 0], ["Pb", "4c", 0.2194, 0.25, 0.4924], ["Ti", "4c", 0.4015, 0.25, 0.9314], ["O", "4c", 0.0416, 0.25, 0.708], ["O", "4c", 0.4111, 0.25, 0.2548], ["O", "8d", 0.1672, 0.5589, 0.2909]], "relaxed_in": "r²SCAN", "starting_structure": "a calculated one from the Alexandria database"}, "ground_state": {"method": "r²SCAN", "program": "dft", "energy_above_hull_meV_per_atom": 104, "magnetic_order": "none"}, "notes_on_the_results": {"notes": ["Two bands meet at the conduction bottom.", "The remaining notes are on the crystal's structure and ground state.", "Another structure of this formula, one built by analogy in space group P4_2/mbc, lies 84 meV per atom below the crystal."]}, "run_times": {"this_property": ["r²SCAN single point with band energies, 6 runs (28 atoms, 16 k-points): from 13 s (bands at 28 k-points) to 60 s (bands at 178 k-points) on 16 vCPUs (AMD EPYC), summing to 4.4 min.", "r²SCAN single point with band energies (28 atoms, 16 k-points, bands at 2 k-points): 23 s on 4 vCPUs (AMD EPYC).", "BoltzTraP2, band interpolation and Boltzmann transport (28 atoms, 9 bands, 607 irreducible k-points): 15 s on 4 vCPUs (AMD EPYC).", "Together these used 72 vCPU-minutes."]}}